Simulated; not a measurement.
{"formula": "Mg2PdZnGa", "space_group": "P2_1/m", "property": "Bader charges", "method": {"name": "r²SCAN, with Bader's analysis of the density", "program": "our DFT code", "known_error": "In our tests on over 100 crystals, our DFT code's and VASP's mean charges of an element differed by 0.01 e in the median, and by about 0.3 e at most, in perchlorates, where our DFT code's match a calculation with all the electrons."}, "notes": ["A Bader charge is not an oxidation state: in a salt it's usually smaller, and in an alloy it also counts how the atoms share the space.", "Our own script averages the atoms' charges, and gives any maximum of the density on a bond between two like atoms of a non-metal or metalloid to those atoms.", "Electrons between the atoms, as in an electride, count as an atom's unless the density has a maximum there."], "structure": {"cell": {"a": 5.825, "b": 4.289, "c": 7.396, "beta": 113.37}, "sites": [["Mg", "2e", 0.0284, 0.25, 0.1907], ["Mg", "2e", 0.6044, 0.25, 0.4199], ["Pd", "2e", 0.6375, 0.25, 0.8082], ["Zn", "2e", 0.1068, 0.25, 0.6011], ["Ga", "2e", 0.3391, 0.25, 0.9829]], "relaxed_in": "r²SCAN", "starting_structure": "a calculated one from the Alexandria database"}, "values": {"mean_charges_e": {"Mg": 1.54, "Pd": -1.97, "Zn": -0.92, "Ga": -0.2}, "mean_basin_volumes_Å3": {"Mg": 6.5, "Pd": 29.9, "Zn": 22.9, "Ga": 19.1}}, "ground_state": {"method": "r²SCAN", "program": "our DFT code", "energy_above_hull_meV_per_atom": 59, "magnetic_order": "none"}, "run_times": {"this_property": ["Our DFT code, r²SCAN single point with Bader charges (10 atoms, 504 k-points): 17 s on 16 vCPUs (AMD EPYC)."]}}